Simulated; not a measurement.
{"formula": "AgZr3S6", "space_group": "R-3", "property": "optical response and colour of a metal", "method": {"name": "r²SCAN", "program": "dft", "known_error": "In our tests on 21 metals, its reflectance near 633 nm missed the measured one by 4 percentage points in the median, but by 19 to 28 in copper, TiN and AuAl₂, and in an earlier test by 38 in VN."}, "notes": ["The spectrum is that of independent particles, without local fields or spin–orbit coupling. The free electrons' damping isn't calculated, but taken as 0.1 eV. The transitions between bands are smeared by 0.1 eV, and their lifetimes, which would smooth peaks and dips, are left out.", "A reflectance is a flat surface's at normal incidence, and the colour is that of its mirror reflection in daylight. They and ε are means over polarisations. The film is free-standing and has that mean ε, and the sunlight is AM1.5G. The sphere is far smaller than the wavelength, and a value for a range is a mean over photon energy.", "The lowest plasmon is taken as the first energy at which ε₁ rises through zero with an ε₂ under 2, or under 5 if that zero is sharp. The strongest peak of energy loss can lie far higher."], "structure": {"cell": {"a": 6.335, "c": 19.215}, "sites": [["Ag", "3a", 0, 0, 0], ["Zr", "3b", 0, 0, 0.5], ["Zr", "6c", 0, 0, 0.1687], ["S", "18f", -0.0012, 0.3331, 0.9108]], "relaxed_in": "r²SCAN", "starting_structure": "a calculated one from the Open Quantum Materials Database"}, "values": {"unscreened_plasma_energy_of_free_electrons_eV": 2.3, "least_unscreened_plasma_energy_over_polarisations_eV": 1.08, "polarisation_of_plasmon_and_onset": "across c", "lowest_plasmon_eV": 1.03, "interband_onset_eV": null, "width_of_clear_window_above_plasmon_eV": 0.75, "reflectance_percent": {"450 nm": 33, "550 nm": 35, "633 nm": 31, "650 nm": 30}, "permittivity_at_633_nm": {"ε1": 12, "ε2": 3.2}, "interband_ε2": {"0.5 eV": 4.7, "0.75 eV": 1.0, "1 eV": 0.35, "1.25 eV": 0.21, "1.5 eV": 0.19, "2 eV": 3.7, "3 eV": 7.2, "5 eV": 6.8}, "colour_CIELAB": {"L*": 65, "a*": -2, "b*": 1, "C*": 3}, "sunlight_absorbed_by_an_opaque_piece_percent": 70, "daylight_through_a_10_nm_film_percent": 46, "width_of_hyperbolic_range_eV": 0.34, "absorption_of_a_small_sphere_in_water_um2_per_um3": {"400 to 700 nm": 10, "700 to 1350 nm": 3.2}, "mean_interband_ε2_from_800_to_2500_nm": 0.81}, "ground_state": {"method": "r²SCAN", "program": "dft", "energy_above_hull_meV_per_atom": 39, "magnetic_order": "none"}, "notes_on_the_results": {"notes": ["The free electrons' plasma energy is 2.30 eV (2.7 across c and 1.1 along c). The plasmon is given for light polarised across c, where the crystal conducts best. With the transitions between bands, the lowest plasmon lies at 1.03 eV, where that polarisation's ε₁ rises through zero and ε₂, with the free electrons' part, is 0.94. By axis, the lowest plasmons are: 1.03 eV across c and none under 8 eV (a zero at 0.54 eV is too damped) along c.", "Up to 8 eV, the mean ε₂ of the transitions between bands has local peaks of 8.6 at 2.4 eV and 9.6 at 5.6 eV. For light polarised across c, the ε₂ of the transitions between bands is already over 1 at 0.3 eV, the lowest energy that is looked at, so no onset is given. But it falls under 1 higher up. Counting only energies below 5 eV, it stays there longest from 0.76 eV, and that stretch ends at 1.78 eV. It stays under 1 from the plasmon up to 1.78 eV, which is a clear window of 0.75 eV.", "At 633 nm, depending on the polarisation, it reflects 32% across c and 29% along c, a contrast of 3 points.", "Between 0.5 and 5 eV, a small sphere of it in water absorbs with its most prominent peak at 0.90 eV, where its cross-section for each volume is 43 μm² per μm³ and ε is −3.3 + 1.5i for the polarisation that absorbs most. The sphere's plasmon needs ε₁ near −3.5 and a small ε₂.", "From 0.64 eV to 0.98 eV the crystal is hyperbolic: ε₁ is negative for one polarisation and positive for another, and in both larger in size than ε₂. The loss matters least at 0.77 eV, where ε is −8.2 + 2.5i across c and 4.0 + 1.2i along c. Its lower end is set by the positive ε₁, and just beyond it ε is 2.0 + 2.1i along c. Its upper end is set by the negative ε₁, and just beyond it ε is −0.89 + 1.1i across c."]}, "run_times": {"this_property": ["r²SCAN single point with independent-particle optics (10 atoms, 320 k-points, 125 bands, k·p interpolation between the k-points): 78 s on 4 vCPUs (AMD EPYC)."]}}